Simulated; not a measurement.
{"formula": "HfZrSnC", "space_group": "P6_3mc", "property": "plasma frequency and Fermi velocity", "method": {"name": "r²SCAN", "program": "The DFT code and BoltzTraP2 26.3.1", "known_error": "In our tests on 28 metals, its plasma frequencies missed the measured ones by 13% in the median and were mostly too high, most of all in the magnets Fe and FeSn, at 1.7 and 2.6 times the measured."}, "notes": ["BoltzTraP2 interpolated the bands from 14630 irreducible k-points. The sums over the Fermi surface are at 300 K, without spin–orbit coupling. The plasma frequency is Drude's, unscreened. All electrons are taken to have one mean free path λ, which isn't calculated. Correlations that make electrons heavier are left out."], "values": {"plasma_frequency_eV": 5.02, "rms_fermi_velocity_1e5_m_per_s": 6.61, "resistivity_times_mean_free_path_1e-16_ohm_m2": 14.4, "lowest_plasma_frequency_eV": 3.81, "highest_plasma_frequency_eV": 5.52, "resistivity_times_mean_free_path_along_best_axis_1e-16_ohm_m2": 12.4, "resistivity_times_mean_free_path_along_worst_axis_1e-16_ohm_m2": 21.4}, "structure": {"cell": {"a": 3.35, "c": 14.563}, "sites": [["Hf", "2b", "1/3", "2/3", 0], ["Zr", "2b", "1/3", "2/3", 0.3299], ["Sn", "2b", "1/3", "2/3", 0.664], ["C", "2a", 0, 0, 0.4182]], "relaxed_in": "r²SCAN", "starting_structure": "a calculated one from the Open Quantum Materials Database"}, "ground_state": {"method": "r²SCAN", "program": "dft", "energy_above_hull_meV_per_atom": 8, "magnetic_order": "none"}, "notes_on_the_results": {"notes": ["The plasma frequency is 5.52 eV in the ab plane and 3.81 along c, with a root mean square of 5.02. On their own k-mesh, these sums have 0.39 states per eV and atom at the Fermi level.", "The resistivity times λ is 12.4 × 10⁻¹⁶ Ω m² in the ab plane and 21.4 along c, with a harmonic mean of 14.4."]}, "run_times": {"this_property": ["r²SCAN single point with band energies, 2 runs (8 atoms, 432 k-points): 27 s (bands at 72 k-points) and 30 s (bands at 132 k-points) on 4 vCPUs (AMD EPYC).", "r²SCAN single point with band energies, 19 runs (8 atoms, 432 k-points): from 13 s (bands at 300 k-points) to 54 s (bands at 1,897 k-points) on 16 vCPUs (AMD EPYC), summing to 11 min.", "BoltzTraP2, band interpolation and Boltzmann transport, 5 runs (8 atoms, 7 bands): from 8 s (132 irreducible k-points) to 39 s (1,897 irreducible k-points) on 4 vCPUs (AMD EPYC), summing to 83 s.", "BoltzTraP2, band interpolation and Boltzmann transport, 2 runs (8 atoms, 7 bands): 3.7 min (5,330 irreducible k-points) and 24 min (14,630 irreducible k-points) on 32 vCPUs.", "Together these used 18 vCPU-hours."]}}